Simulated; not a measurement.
{"formula": "MnGeCl4", "space_group": "C2/m", "property": "one free layer's structure and bands, and the energy to peel it off the crystal", "method": {"name": "r²SCAN+U+rVV10 (U = 1.7 eV on Mn), with HSE06 for the gap that is marked so", "program": "dft", "known_error": "Layers with moments or a Hubbard U are all but untested against measurement, and in our tests of r²SCAN+rVV10 on others its exfoliation energies lay within the wide scatter of measurements for three crystals and 35% under the one measurement for a fourth, the gaps of 11 monolayers were on average a fifth narrower than tunnelling spectra give on a substrate (which itself narrows them), and the ionisation energies of three dichalcogenides were within 0.15 eV of the usual values on a substrate, so that with the narrow gaps their affinities came out 0.4 to 0.6 eV too large, while wide-gap BN's ionisation energy was 1.5 eV too small. Those tests were all without HSE06."}, "notes": ["The gap is called direct or indirect in the zone of the layer's magnetic cell.", "X lies along the layer's a, and Y along its b.", "The layer's gap and levels depend on the Hubbard U, and on the program: in our tests on three such layers, two programs' gaps differed by 0.03 to 0.5 eV.", "The layer's values leave out spin–orbit coupling.", "The free layer keeps the order of spins that it has within the crystal, and no other was tried.", "The shortest contact between the crystal's layers is Cl–Cl.", "The layer was relaxed with about 14 Å of vacuum between its images, keeping its symmetry, and wasn't tested for distortions or unstable vibrations. Its cell is converged to about 0.3% by its stress, with any steps made between relaxations in fixed cells.", "The space group and the ground state are the bulk crystal's, as are the sizes of the errors in the later notes, though their warnings about the method hold for the layer too.", "The remaining notes are on the crystal's structure and ground state.", "In our tests on five chlorides and bromides, the gap in r²SCAN with a U was up to 1.5 eV too narrow.", "r²SCAN+U+rVV10 can choose the wrong magnetic order, or give one to a crystal that really has none."], "caution": "Some of these results are doubtful; see the notes after them.", "structure": {"free_layer": {"layer_group_in_its_standard_setting": "p2/m11", "cell": {"a": 3.76, "b": 13.217, "gamma": 90.0}, "columns": ["element", "x", "y", "height_Å", "moment_within_its_sphere_μB"], "atoms": [["Mn", 0.0, 0.0, 0.0, -4.5], ["Mn", 0.0, 0.5, 0.0, 4.5], ["Ge", 0.5, 0.25, 0.0, 0.0], ["Ge", 0.5, 0.75, 0.0, 0.0], ["Cl", 0.0, 0.3416, -1.452, 0.03], ["Cl", 0.0, 0.8416, -1.452, -0.03], ["Cl", 0.5, 0.078, -1.401, -0.05], ["Cl", 0.5, 0.578, -1.401, 0.05], ["Cl", 0.5, 0.422, 1.401, 0.05], ["Cl", 0.5, 0.922, 1.401, -0.05], ["Cl", 0.0, 0.1584, 1.452, -0.03], ["Cl", 0.0, 0.6584, 1.452, 0.03]], "relaxed_in": "r²SCAN+U+rVV10 (U = 1.7 eV on Mn)"}, "bulk_crystal": {"cell": {"a": 11.806, "b": 3.766, "c": 6.627, "beta": 100.91}, "sites": [["Mn", "2a", 0, 0, 0], ["Ge", "2d", 0, 0.5, 0.5], ["Cl", "4i", 0.1245, 0, 0.3587], ["Cl", "4i", 0.38, 0, 0.1156]], "relaxed_in": "r²SCAN+U+rVV10 (U = 1.7 eV on Mn)", "starting_structure": "a calculated one from the Alexandria database"}}, "values": {"exfoliation_energy_meV_per_Å2": 12.1, "exfoliation_energy_meV_per_atom": 50, "layer_band_gap_eV": 3.51, "layer_gap_is_direct": null, "layer_least_direct_gap_eV": 3.54, "layer_least_direct_gap_at": "Γ", "layer_band_gap_hse06_eV": 4.14, "layer_ionisation_energy_eV": 7.03, "layer_electron_affinity_eV": 3.51, "layer_magnetic_order": "antiferromagnetic", "layer_thickness_between_outermost_nuclei_Å": 2.9, "layer_strain_when_freed_percent": {"least": -0.3, "greatest": -0.2}, "layer_spacing_in_the_crystal_Å": 5.8, "shortest_contact_between_layers_Å": 3.68}, "ground_state": {"method": "r²SCAN+U+rVV10", "program": "dft", "energy_above_hull_meV_per_atom": 48, "magnetic_order": "antiferromagnetic", "kind_of_order_is_decided_in_this_method": false}, "notes_on_the_results": {"notes": ["The layer's gap comes out indirect, with its valence top at a point 0.3 of the way from Γ to X and its conduction bottom at Γ, but by under 0.1 eV, too little for the method to settle.", "In HSE06, by the DFT code, at the same positions and without spin–orbit coupling, the layer's gap is 4.14 eV. The crystal's gap in HSE06 is 4.04 eV.", "The cell given is the layer's magnetic one, with 2 times the area of its chemical cell.", "The remaining notes are on the crystal's structure and ground state.", "The magnetic order is undecided, since the lowest states are too close to rank with confidence.", "The gap depends on the order: in r²SCAN+U+rVV10 and on the same k-points, another state, with a net moment of 5.0 μB per formula unit, has a gap that is 0.07 eV narrower."]}, "run_times": {"this_property": ["r²SCAN+U+rVV10 single point, 7 runs (12 atoms, 60 k-points, spin-polarised): 10 to 18 s each on 16 vCPUs (Intel Xeon), summing to 1.7 min.", "r²SCAN+U+rVV10 single point, 2 runs (12 atoms, 12 k-points, spin-polarised, cell with vacuum): 29 to 33 s each on 4 vCPUs (Intel Xeon).", "r²SCAN+U+rVV10 relaxation in a fixed cell, 4 runs (12 atoms, 12 k-points, spin-polarised, cell with vacuum): from 10 s to 21 s (both of those: 3 steps) on 16 vCPUs (Intel Xeon), summing to 65 s.", "r²SCAN+U+rVV10 single point with band energies, 2 runs (12 atoms, 12 k-points, spin-polarised, cell with vacuum): 17 s (bands at 37 k-points) and 38 s (bands at 38 k-points) on 16 vCPUs (Intel Xeon).", "HSE06 single point with band energies (12 atoms, 10 k-points, bands at 5 k-points, spin-polarised, cell with vacuum): 33 s on 32 vCPUs (Intel Xeon).", "HSE06 single point with band energies (12 atoms, 25 k-points, bands at 2 k-points, spin-polarised): 29 s on 16 vCPUs (Intel Xeon).", "Together these used 88 vCPU-minutes."]}}